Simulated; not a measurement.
{"formula": "CuAlBr4", "space_group": "P-42c", "property": "point defect", "of": {"defect": "interstitial Cu"}, "method": {"name": "HSE06 supercell at one k-point, with the atoms held where r²SCAN+rVV10 left them after a search in PBEsol, and corrected for its size", "program": "VASP 6.6.1, with our DFT code for the band gap and the permittivities, and pydefect 0.10.1 for the correction"}, "notes": ["Charges from +3 to −1 were calculated, in a supercell of 48 atoms whose images lie 11.2 Å apart. There, at one mean-value k-point, away from Γ, VASP relaxed twelve defect structures with PBEsol, and then, with r²SCAN+rVV10, the best at each charge that the defect held. A relaxation stops, often at its first step in the second functional, once it is predicted to gain under 4 meV more in the first or 8 meV in the second, and that gain is counted. One that runs out of steps may have up to 50 meV left. The size correction (after Kumagai and Oba) uses a static permittivity of 4.6 to 5.6 by axis.", "Where Cu has a partly filled d or f shell, its levels are less sure, since its structures and spins come from semilocal functionals, and a hybrid too can misplace such a shell.", "Only its likeliest places were calculated, so a lower one may have been missed. Only the nearest neighbours are listed, so longer bonds may be left out.", "The remaining notes are on the crystal's structure and ground state.", "r²SCAN+rVV10 puts Cu's and Ag's filled d levels too high, so such a compound's gap is typically 1 to 2 eV too narrow, and can close."], "caution": "Some of these results are doubtful; see the notes after them.", "values": {"host_band_gap_eV": 3.99, "stable_charges": [1, -1], "transition_levels": [{"charges": "+1/-1", "above_valence_band_eV": 2.82, "below_conduction_band_eV": 1.16}]}, "structure": {"cell": {"a": 5.617, "c": 10.573}, "sites": [["Cu", "2e", 0, 0, 0], ["Al", "2b", 0.5, 0, 0.25], ["Br", "8n", 0.2479, 0.265, 0.6267]], "relaxed_in": "r²SCAN+rVV10", "starting_structure": "a measured one from the Crystallography Open Database"}, "ground_state": {"method": "r²SCAN+rVV10", "program": "our DFT code", "energy_above_hull_meV_per_atom": 0, "magnetic_order": "none"}, "notes_on_the_results": {"notes": ["VASP then ran HSE06 on three of the defect's structures and on the perfect cell, with the atoms held. Those are the states that were stable in r²SCAN or might become so, with any other spin that lay lowest in PBEsol but that neither of the two could hold, and the hybrid hasn't tested any other charge. The valence-band top is the perfect cell's highest level, moved by r²SCAN's step from its k-point to the true top, and the gap of 4.0 eV is HSE06's by our DFT code.", "As the Fermi level rises through the gap, the defect's charge goes from +1 to −1. (+1/−1) lies 2.82 eV above the valence-band top and 1.16 eV below the conduction-band bottom. It takes more than one electron at once (negative U), and there the charge 0 lies 0.31 eV higher.", "Counting from the valence-band top, the study from r²SCAN+rVV10's energies, in the same gap, has (+1/−1) at 2.64 eV.", "At a charge of +1, it has 4 Br at 2.43 Å. At a charge of −1, it has 1 Al at 2.30 Å, 1 Cu at 2.34 Å and 2 Br at 2.37 to 2.48 Å, and one Br atom has moved 1.3 Å away from it.", "HSE06 often makes so wide a gap too narrow, by a few tenths of an eV or, in the widest, by over 2 eV, so levels may lie further from one edge or both than is given, and one just inside the true gap may be missed."], "on_the_method": {"known_error": "This sort of defect wasn't checked systematically, but donors' levels deeper than 0.1 eV were 0.3 eV from measured ones on average, and anion vacancies' 0.5 eV."}}, "run_times": {"this_property": ["Our DFT code, r²SCAN single point, 2 runs (12 atoms): 8 s (36 k-points) and 15 s (128 k-points) on 4 vCPUs (AMD EPYC).", "Our DFT code, r²SCAN single point with band energies, 3 runs (12 atoms): from 6 s (36 k-points, bands at 6 k-points) to 17 s (36 k-points, bands at 43 k-points) on 4 vCPUs (AMD EPYC), summing to 37 s.", "Our DFT code, HSE06 single point with band energies (12 atoms, 32 k-points, bands at 1 k-point): 52 s on 16 vCPUs (AMD EPYC).", "Our DFT code, r²SCAN DFPT Γ-point phonons, permittivity and Born charges with their ground state (12 atoms, 75 k-points, further k-points of its own for the field's response): 38 s on 16 vCPUs (AMD EPYC).", "pydefect, finite-size charge corrections, 16 runs: 1 to 2 s each on 4 vCPUs, summing to 31 s.", "Its runs, timed or not, include those on the perfect crystal, and the semilocal search for the defect's structures."]}}